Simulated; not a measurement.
{"formula": "ThRh2Ge2", "space_group": "I4/mmm", "property": "Bader charges", "method": {"name": "r²SCAN, with Bader's analysis of the density", "program": "our DFT code", "known_error": "In our tests on over 100 crystals, our DFT code's and VASP's mean charges of an element differed by 0.01 e in the median, and by about 0.3 e at most, in perchlorates, where our DFT code's match a calculation with all the electrons."}, "notes": ["A Bader charge is not an oxidation state: in a salt it's usually smaller, and in an alloy it also counts how the atoms share the space.", "Our own script averages the atoms' charges, and gives any maximum of the density on a bond between two like atoms of a non-metal or metalloid to those atoms.", "Electrons between the atoms, as in an electride, count as an atom's unless the density has a maximum there.", "The values leave out spin–orbit coupling.", "The remaining notes are on the crystal's structure and ground state.", "A real form can lie above another if it is made at high pressure or temperature. DFT can also misrank two forms, as r²SCAN puts rutile above anatase, and hcp Co above bcc."], "structure": {"cell": {"a": 4.176, "c": 10.388}, "sites": [["Th", "2a", 0, 0, 0], ["Rh", "4d", 0, 0.5, 0.25], ["Ge", "4e", 0, 0, 0.3777]], "relaxed_in": "r²SCAN", "starting_structure": "a calculated one from the Materials Project"}, "values": {"mean_charges_e": {"Th": 1.84, "Rh": -0.68, "Ge": -0.24}, "mean_basin_volumes_Å3": {"Th": 21.8, "Rh": 18.1, "Ge": 16.2}}, "ground_state": {"method": "r²SCAN", "program": "our DFT code", "energy_above_hull_meV_per_atom": 23, "magnetic_order": "none"}, "notes_on_the_results": {"notes": ["The remaining notes are on the crystal's structure and ground state.", "The crystal lies 23 meV per atom above another structure of this formula, one built by analogy in space group P4/nmm."]}, "run_times": {"this_property": ["Our DFT code, r²SCAN single point with Bader charges (5 atoms, 972 k-points): 15 s on 4 vCPUs (AMD EPYC)."]}}